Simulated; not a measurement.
{"formula": "HgCdSe2", "space_group": "I-42d", "property": "relaxed structure and formation energy", "method": {"name": "r²SCAN+rVV10", "program": "dft", "known_error": "On compounds with a large volume per atom in our tests, it missed measured formation enthalpies by 0.06 eV per atom and volumes by 1.7% on average. Its competing phases and elements may have used any of our builds. Put on one zero, their energies agreed within 0.13 meV per atom in nine of ten, but about one magnetic run in fifty ended in another state."}, "notes": ["A learned potential took the relaxation's first steps, and DFT finished it. No distortion of lower symmetry was looked for, except any that an order of spins or orbitals brings, so the crystal may be unstable against one.", "The values with spin–orbit coupling rest on a further run, with no atom moved. All the others leave it out.", "The hull is built from a list of measured and predicted phases of these elements, in the same method. Most of those were relaxed by a learned potential and then loosely by DFT, which in a few left the potential's cell as it was.", "The formation energy is relative to solid Hg, hcp Cd and trigonal Se.", "Its two gaps alone don't show whether spin–orbit coupling has inverted the bands."], "caution": "Some of these results are doubtful; see the notes after them.", "values": {"formation_energy_eV_per_atom": -0.473, "energy_above_hull_meV_per_atom": 17, "cohesive_energy_eV_per_atom": 2.34, "band_gap_eV": 0.16, "gap_is_direct": true, "least_direct_gap_eV": 0.16, "density_g_per_cm3": 6.82, "volume_Å3_per_atom": 28.69, "magnetic_order": "none", "formation_energy_with_spin_orbit_eV_per_atom": -0.478, "band_gap_with_spin_orbit_eV": 0.06, "least_direct_gap_with_spin_orbit_eV": 0.06, "dimensions_of_bonding": 3, "is_polar": false, "nearest_neighbours_Å": {"Cd–Se": 2.64, "Hg–Se": 2.66}, "neighbours": {"Hg": "4 Se at 2.66 Å [HgSe₄ tetrahedron]", "Cd": "4 Se at 2.64 Å [CdSe₄ tetrahedron]", "Se": "2 Cd at 2.64 Å and 2 Hg at 2.66 Å"}, "lowest_mixture_of_other_formulas": [{"formula": "CdSe", "space_group": "P6_3mc", "share_of_atoms": 0.5, "formation_energy_eV_per_atom": -0.726, "structure_is_from": "the Materials Project"}, {"formula": "HgSe", "space_group": "P3_221", "share_of_atoms": 0.5, "formation_energy_eV_per_atom": -0.254, "structure_is_from": "the Materials Project"}], "energy_above_that_mixture_meV_per_atom": 17}, "structure": {"cell": {"a": 6.117, "c": 12.268}, "sites": [["Hg", "4a", 0, 0, 0], ["Cd", "4b", 0, 0, 0.5], ["Se", "8d", 0.2531, 0.25, 0.125]], "relaxed_in": "r²SCAN+rVV10", "before_relaxation": {"source": "a calculated one from the Alexandria database", "space_group": "I-42d", "cell": {"a": 6.235, "c": 12.443}, "sites": [["Hg", "4a", 0, 0, 0], ["Cd", "4b", 0, 0, 0.5], ["Se", "8d", 0.2535, 0.25, 0.125]]}}, "notes_on_the_results": {"notes": ["With a gap as narrow as this crystal's, r²SCAN+rVV10 can put the wrong valley lowest, as it does in Ge.", "Through its 4 Se, Hg shares corners with 4 Hg (Hg–Se–Hg 109°) and 8 Cd. Through its 4 Se, Cd shares corners with 8 Hg and 4 Cd (Cd–Se–Cd 110°).", "The HgSe in the mixture lies 24 meV per atom below its usual form, which is in space group F-43m (COD 9000047).", "Another structure of this formula, one from the Materials Project in space group R3m, lies 2 meV per atom below the crystal, which counts as a tie, and has nearly the same volume.", "No moments survive from a start with parallel spins.", "The band gap is direct, at Γ.", "In r²SCAN+rVV10, a gap as narrow as this crystal's is often half the real one, or less."]}, "run_times": {"relaxation_and_ground_state": ["The learned potential PET-MAD, first guess at the structure, which DFT may not use (8 atoms): 19 s on 4 vCPUs (AMD EPYC).", "r²SCAN+rVV10 single point, 6 runs (8 atoms): from 9 s (75 k-points, light settings) to 18 s (200 k-points) on 4 vCPUs (AMD EPYC), summing to 85 s.", "r²SCAN+rVV10 relaxation (8 atoms, 75 k-points, 5 steps): 19 s on 4 vCPUs (AMD EPYC).", "r²SCAN+rVV10 single point with band energies (8 atoms, 5×5×5 k-mesh, bands at 70 k-points): 12 s on 16 vCPUs (AMD EPYC).", "r²SCAN+rVV10 single point with band energies (8 atoms, 5×5×5 k-mesh, bands at 3 k-points): 13 s on 4 vCPUs (AMD EPYC).", "r²SCAN+rVV10+SOC single point with band energies, 2 runs (8 atoms, 75 k-points): 13 s (bands at 7 k-points) and 41 s (with a search for the band edges over many further k-points) on 16 vCPUs (AMD EPYC).", "Together these used 27 vCPU-minutes."]}}